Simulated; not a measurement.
{"formula": "BaMn2(PO4)2", "space_group": "R-3", "property": "band gap", "method": {"name": "HSE06, without phonons or spin–orbit coupling", "program": "dft", "known_error": "We have no test on such salts of divalent manganese, and in our tests on ten ionic halides without moments, to which it gave 4 to 6 eV, HSE06 was 1.1 to 2.6 eV narrower than the measured band gap."}, "notes": ["HSE06's band edges were sought on its k-mesh, at points where the ground state's bands lie at or near their edges, and where its own levels pointed to a narrower gap. So a place that symmetry doesn't fix is usually taken from those bands, and is only rough.", "Excitations within a partly filled d shell can absorb light far below this gap.", "Coordinates of k are in the reciprocal axes of the conventional cell.", "The remaining notes are on the crystal's structure and ground state.", "r²SCAN+U can choose the wrong magnetic order, or give one to a crystal that really has none."], "structure": {"cell": {"a": 4.981, "c": 22.998}, "sites": [["Ba", "3a", 0, 0, 0], ["Mn", "6c", 0, 0, 0.1739], ["P", "6c", 0, 0, 0.4222], ["O", "6c", 0, 0, 0.3565], ["O", "18f", 0.0207, 0.3045, 0.555]], "relaxed_in": "r²SCAN+U (U = 1.7 eV on Mn)", "starting_structure": "a calculated one, made by putting other elements into a structure from the Materials Project or the Crystallography Open Database and relaxing it with the learned potential PET-OMat"}, "values": {"band_gap_eV": 5.67, "gap_type": "indirect", "valence_top_at": "near k = (0.65, −0.33, 0.1)", "conduction_bottom_at": "Γ", "least_direct_gap_eV": 5.85, "least_direct_gap_at": "Γ", "sizes_of_the_largest_moments_within_atomic_spheres_μB": {"Mn": 4.23}}, "ground_state": {"method": "r²SCAN+U", "program": "dft", "energy_above_hull_meV_per_atom": 0, "band_gap_eV": 4.65, "magnetic_order": "antiferromagnetic"}, "run_times": {"this_property": ["HSE06 single point with band energies (13 atoms, 32 k-points, bands at 3 k-points, spin-polarised): 37 s on 16 vCPUs (AMD EPYC)."]}}